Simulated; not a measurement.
{"formula": "NiVO(PO4)2", "space_group": "Pnma", "property": "effective masses", "method": {"name": "r²SCAN+U without spin–orbit coupling or phonons, as the bare bands' conductivity masses, averaged over each edge's carriers at 300 K", "program": "The DFT code and BoltzTraP2 26.3.1"}, "notes": ["A carrier's mass is the harmonic mean over directions.", "The distance to the next band is the least at one k-point, among the states within 0.1 eV of the edge.", "The moments are held in their order, which a real crystal may have lost at 300 K. Another order, even of nearly the same energy, can halve or double a heavy mass.", "Values are capped at 50 mₑ. A heavier mass is only rough, and the interpolation's noise can make it far too light.", "These masses can depend strongly on the U, and with the same U two codes differed by a quarter in one of our tests. Real carriers in such a crystal may hop as small polarons, which are left out.", "Coordinates of k are in the reciprocal axes of the conventional cell.", "The remaining notes are on the crystal's structure and ground state.", "In our tests on oxides, the gap in r²SCAN with a U missed measured ones by 0.5 eV on average, and was about as often too wide as too narrow.", "r²SCAN+U can choose the wrong magnetic order, or give one to a crystal that really has none."], "caution": "Some of these results are doubtful; see the notes after them.", "values": {"electron_mass_mₑ": 39, "electron_masses_by_direction_mₑ": {"along b": 16, "along a": "over 50", "along c": "over 50"}, "electron_density_of_states_mass_mₑ": 16, "effective_density_of_conduction_states_at_300_K_per_cm3": 1.6e+21, "conduction_bottom_at": "Γ", "distance_to_the_next_conduction_band_of_its_spin_eV": 0.0, "hole_mass_mₑ": 6.8, "hole_masses_by_direction_mₑ": {"along b": 2.5, "along a": "over 50", "along c": "over 50"}, "hole_density_of_states_mass_mₑ": 6.0, "effective_density_of_valence_states_at_300_K_per_cm3": 3.7e+20, "valence_top_at": "zone-boundary point k = (0.5, 0, 0.5)", "distance_to_the_next_valence_band_of_its_spin_eV": 0.32}, "structure": {"cell": {"a": 13.821, "b": 6.193, "c": 7.717}, "sites": [["Ni", "4a", 0, 0, 0], ["V", "4c", 0.1163, 0.25, 0.3419], ["P", "4c", 0.3104, 0.25, 0.4019], ["P", "4c", 0.4397, 0.25, 0.851], ["O", "4c", 0.0196, 0.25, 0.5129], ["O", "4c", 0.0519, 0.25, 0.1628], ["O", "4c", 0.2387, 0.25, 0.5563], ["O", "4c", 0.2381, 0.25, 0.2442], ["O", "4c", 0.4805, 0.25, 0.667], ["O", "8d", 0.1243, 0.5493, 0.375], ["O", "8d", 0.1301, 0.5451, 0.9001]], "relaxed_in": "r²SCAN+U (U = 2.4 eV on Ni and 1 eV on V)", "starting_structure": "a calculated one from the Materials Project"}, "ground_state": {"method": "r²SCAN+U", "program": "dft", "energy_above_hull_meV_per_atom": 120, "magnetic_order": "antiferromagnetic", "kind_of_order_is_decided_in_this_method": false}, "notes_on_the_results": {"notes": ["The conduction band comes within 0.02 eV of its bottom at the zone-boundary point k = (0.5, 0, 0.5) too.", "Electrons, whose edge lies at Γ: 16.2 mₑ along b, 84 along a and 290 along c, with a harmonic mean of 38.8. Their band comes within 0.02 eV of that edge at the zone-boundary point k = (0.5, 0, 0.5), where the gap counts as direct. Their density-of-states mass, with all bands and valleys, is 16.3 mₑ. At the edge's own wavevector, the next band of its spin lies 0.20 eV higher. Among the states within 0.1 eV of the edge, that vertical distance falls to zero.", "Holes, whose edge lies at the zone-boundary point k = (0.5, 0, 0.5): 2.46 mₑ along b, 51 along a and 70 along c, with a harmonic mean of 6.80. Their density-of-states mass, with all bands and valleys, is 5.98 mₑ. At the edge's own wavevector, the next band of its spin lies 0.39 eV lower. Among the states within 0.1 eV of the edge, that vertical distance falls to about 0.32 eV.", "The gap of these bands, 0.32 eV, is well under HSE06's, 1.34, but HSE06 can overstate the gaps of such compounds, so either may be the nearer.", "The real crystal may be a metal, without these band edges.", "A check of the slopes at some points suggests that the interpolation makes the electrons about 8% too heavy.", "The remaining notes are on the crystal's structure and ground state.", "The magnetic order is undecided, since the lowest states are too close to rank with confidence."], "on_the_method": {"known_error": "We have no test on magnets or on bands as narrow as its electrons' and holes', whose masses depend strongly on the functional and the U, and whose real carriers often hop as small polarons."}}, "run_times": {"this_property": ["r²SCAN+U single point with band energies, 8 runs (52 atoms, 60 k-points, spin-polarised): from 52 s (bands at 30 k-points) to 8.9 min (bands at 160 k-points) on 16 vCPUs, summing to 39 min.", "BoltzTraP2, band interpolation and Boltzmann transport (52 atoms, 12 bands, 299 irreducible k-points): 4 s on 4 vCPUs (AMD EPYC).", "Together these used 10 vCPU-hours."]}}